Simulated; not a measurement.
{"formula": "Y3MgPd12", "space_group": "P4/mmm", "property": "orbital make-up of the electronic states", "method": {"name": "r²SCAN, with Löwdin's projections of the states", "program": "our DFT code", "known_error": "In our tests on 61 crystals, our DFT code and VASP agreed within 0.05 eV on a centre and 1 point on a share nine times in ten, but another choice of orbitals often changes a share by 10 to 60% of itself, and typically moves a centre by 0.1 eV, or by 0.3 for an early metal's d and 0.7 for a metal's p."}, "notes": ["Our DFT code projects the states on free atoms' orbitals, made orthogonal by Löwdin's method, and our own script averages over energy, so counts and shares are approximate.", "A shell's centre is the mean energy of the middle 80% of its filled states, over all its element's atoms, and its marks are the means around their 10% and 90% points. Its count includes its share of the bonds, so a formally empty shell has one too.", "Energies are from the Fermi level, and states are counted down to −12 eV, or −17 for Y 4d. A shell may have gaps between its marks, so its centre is a mean and needn't be a level. Weight in a distant band can pull a mark far out, and the centre too.", "Densities of states are of both spins, and are converged to about 5%, except beside narrow peaks and in dips. Those at the Fermi level are averaged over about 0.1 eV, so beside a steep edge they take in its tail.", "The rest of the states lies in shells that aren't named, such as most elements' outer s, or in no orbital, as between the atoms. Most metals' empty p shells aren't projected on, so their neighbours' counts and shares take in part of that weight.", "The d shell of Y is wide enough to take in part of the neighbours' states, so its weight in the filled states and at the Fermi level can be too high."], "structure": {"cell": {"a": 4.078, "c": 16.061}, "sites": [["Y", "1a", 0, 0, 0], ["Y", "2g", 0, 0, 0.2569], ["Mg", "1b", 0, 0, 0.5], ["Pd", "1c", 0.5, 0.5, 0], ["Pd", "1d", 0.5, 0.5, 0.5], ["Pd", "2h", 0.5, 0.5, 0.2549], ["Pd", "4i", 0, 0.5, 0.1277], ["Pd", "4i", 0, 0.5, 0.3837]], "relaxed_in": "r²SCAN", "starting_structure": "a calculated one from the Alexandria database"}, "values": {"filled_shells": {"Y 4d": {"electrons_per_atom": 2.0, "centre_eV": -2.79, "lower_mark_eV": -4.4, "upper_mark_eV": -0.6}, "Pd 4d": {"electrons_per_atom": 9.4, "centre_eV": -2.55, "lower_mark_eV": -4.1, "upper_mark_eV": -0.9}}, "states_at_the_fermi_level_per_eV_per_atom": 0.65, "mean_states_per_eV_per_atom_in_ranges_from_the_fermi_level": {"−1.5 to 0 eV": 1.13, "−0.3 to 0 eV": 0.83, "0 to 0.3 eV": 0.38, "0 to 1.5 eV": 0.19}, "shares_at_the_fermi_level_percent": {"Pd 4d": 65, "Y 4d": 12, "the rest": 23}, "states_at_the_fermi_level_per_eV_per_atom_of_its_element": {"Y 4d": 0.42, "Pd 4d": 0.56}}, "ground_state": {"method": "r²SCAN", "program": "our DFT code", "energy_above_hull_meV_per_atom": 11, "magnetic_order": "none"}, "notes_on_the_results": {"notes": ["Within 1.5 eV of the Fermi level the density of states, per eV and atom and averaged over about 0.1 eV, is highest (2.04) at the lower end of that range. Within 1.5 eV of the Fermi level it is lowest (0.075) at the upper end of that range."]}, "run_times": {"this_property": ["Our DFT code, r²SCAN single point with density of states (16 atoms, 243 k-points, 1,024-point k-mesh for the density of states): 20 s on 16 vCPUs (AMD EPYC)."]}}